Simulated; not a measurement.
{"formula": "Ra5Po4S", "space_group": "Immm", "property": "orbital make-up of the electronic states", "method": {"name": "r²SCAN+rVV10, with Löwdin's projections of the states", "program": "our DFT code", "known_error": "In our tests on 61 crystals, our DFT code and VASP agreed within 0.05 eV on a centre and 1 point on a share nine times in ten, but another choice of orbitals often changes a share by 10 to 60% of itself, and typically moves a centre by 0.1 eV, or by 0.3 for an early metal's d and 0.7 for a metal's p."}, "notes": ["Our DFT code projects the states on free atoms' orbitals, made orthogonal by Löwdin's method, and our own script averages over energy, so counts and shares are approximate.", "A shell's centre is the mean energy of the middle 80% of its filled states, over all its element's atoms, and its marks are the means around their 10% and 90% points. Its count includes its share of the bonds, so a formally empty shell has one too.", "Energies are from the valence-band top, and states are counted down to −17 eV. A shell may have gaps between its marks, so its centre is a mean and needn't be a level. Weight in a distant band can pull a mark far out, and the centre too.", "The shares of the highest filled and the lowest empty state are means over any states that are degenerate with them. Those within 0.3 eV can differ, since a flatter band nearby can outweigh that state.", "The rest of the states lies in shells that aren't named, such as most elements' outer s, or in no orbital, as between the atoms. Most metals' empty p shells aren't projected on, so their neighbours' counts and shares take in part of that weight.", "The empty d shell of Ra is projected on for the shares, and not for the counts.", "The d shell of Ra is wide enough to take in part of the neighbours' states, so its weight in the filled states can be too high.", "These states are calculated without spin–orbit coupling, which would split Po 6p.", "The remaining notes are on the crystal's structure and ground state.", "Nearly all the compounds of Po and Ra from which the hull is built are copies of like elements' compounds, so a missing competing phase is likelier than usual.", "Without spin–orbit coupling, the gap in r²SCAN+rVV10 of a compound of Pb, Bi or Po can be far wider than the real one, as it is in PbTe and Bi₂Te₃.", "With spin–orbit coupling a gap in r²SCAN+rVV10 is usually too narrow, so it needn't be nearer the real one than the gap without."], "structure": {"cell": {"a": 5.053, "b": 7.232, "c": 25.536}, "sites": [["Ra", "2a", 0, 0, 0], ["Ra", "4i", 0, 0, 0.203], ["Ra", "4i", 0, 0, 0.4123], ["Po", "4j", 0.5, 0, 0.0999], ["Po", "4j", 0.5, 0, 0.3063], ["S", "2d", 0.5, 0, 0.5]], "relaxed_in": "r²SCAN+rVV10", "starting_structure": "a guess, made by putting other elements into another crystal's structure, with its cell estimated from like compounds, by learned potentials and a fit to DFT's volumes"}, "values": {"filled_shells": {"Po 6p": {"electrons_per_atom": 5.4, "centre_eV": -0.92, "lower_mark_eV": -1.8, "upper_mark_eV": -0.4}, "S 3p": {"electrons_per_atom": 5.5, "centre_eV": -1.35, "lower_mark_eV": -1.9, "upper_mark_eV": -0.9}}, "shares_within_0.3_eV_of_the_valence_band_top_percent": {"Po 6p": 86, "Ra 6d": 8, "S 3p": 2, "the rest": 3}, "shares_within_0.3_eV_of_the_conduction_band_bottom_percent": {"Ra 6d": 93, "Po 6p": 2, "the rest": 4}, "shares_of_the_highest_filled_state_percent": {"Po 6p": 93, "S 3p": 3, "Ra 6d": 1, "the rest": 3}, "shares_of_the_lowest_empty_state_percent": {"Ra 6d": 98, "the rest": 2}}, "ground_state": {"method": "r²SCAN+rVV10", "program": "our DFT code", "energy_above_hull_meV_per_atom": 38, "magnetic_order": "none"}, "run_times": {"this_property": ["Our DFT code, r²SCAN+rVV10 single point with density of states, 2 runs (10 atoms, 5×5×5 k-mesh, 11×11×11 k-mesh for the density of states): 2.9 to 3.0 min each on 16 vCPUs (Intel Xeon).", "Of these, the runs added for the analysis of the shells (methods run: r²SCAN+rVV10) used 48 vCPU-minutes.", "Of these, the runs added for the analysis of the band edges (methods run: r²SCAN+rVV10) used 46 vCPU-minutes.", "A calculation may also rest on runs that weren't added for it."]}}